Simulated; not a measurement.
{"formula": "TmRuB2", "space_group": "Pnma", "property": "relaxed structure and formation energy", "method": {"name": "r²SCAN", "program": "our DFT code", "known_error": "On compounds of trivalent lanthanides with 4f in the core in our tests, it missed measured volumes by 1.5% and five formation enthalpies by 0.1 eV per atom on average. Its competing phases and elements may have used one too. Put on one zero, their energies agreed within 0.13 meV per atom in nine of ten, but about one magnetic run in fifty ended in another state."}, "notes": ["A learned potential took the relaxation's first steps, and DFT finished it. No distortion of lower symmetry was looked for, except any that an order of spins or orbitals brings, so the crystal may be unstable against one.", "The hull is built from a list of measured and predicted phases of these elements, in the same method. Most of those were relaxed by a learned potential and then loosely by DFT, which in a few left the potential's cell as it was.", "The states at the Fermi level are averaged over about 0.1 eV.", "The formation energy is relative to hcp Tm (taken without spin, though weak 5d moments would lower it by about 25 meV per atom), hcp Ru and α-rhombohedral B.", "Our list of phases has no other structure of this formula, so none was compared.", "Tm is calculated as trivalent, with its 4f electrons held in the core, so their moment and levels are left out. Its PAW file is pslibrary's, regenerated with an added f projector that was set by agreement with VASP.", "Holding 4f in the core leaves false steps in formation energy from one lanthanide to the next. The energy above the hull mostly cancels these steps. A frozen 4f shell overstates the lanthanides' contraction. In our r²SCAN tests against measured cells, insulators' volumes were typically 2% too large with Pr or Nd and 1 to 2% too small with Dy to Tm, against 0.5% too large with Y, La or Lu."], "structure": {"cell": {"a": 5.82, "b": 5.253, "c": 6.292}, "sites": [["Tm", "4c", 0.0101, 0.25, 0.1651], ["Ru", "4c", 0.1815, 0.25, 0.6818], ["B", "8d", 0.134, 0.5835, 0.4626]], "relaxed_in": "r²SCAN", "before_relaxation": {"source": "a calculated one from the Materials Project", "space_group": "Pnma", "cell": {"a": 5.858, "b": 5.287, "c": 6.314}, "sites": [["Tm", "4c", 0.0113, 0.25, 0.1644], ["Ru", "4c", 0.1819, 0.25, 0.6818], ["B", "8d", 0.1331, 0.5839, 0.4633]]}}, "values": {"formation_energy_eV_per_atom": -0.725, "energy_above_hull_meV_per_atom": 0, "band_gap_eV": 0.0, "states_at_fermi_level_per_eV_per_atom": 0.59, "unenhanced_sommerfeld_coefficient_mJ_per_K2_per_mol_of_atoms": 1.39, "density_g_per_cm3": 10.07, "volume_Å3_per_atom": 12.02, "magnetic_order_without_4f_moments": "none", "dimensions_of_bonding": 3, "is_polar": false, "nearest_neighbours_Å": {"B–B": 1.75, "Ru–B": 2.23, "Tm–B": 2.58}, "neighbours": {"Tm": "8 B at 2.58 to 2.92 Å, 7 Ru at 2.90 to 3.40 Å and 4 Tm (2 at 3.10 and 2 at 3.35 Å)", "Ru": "6 B (2 at 2.23, 2 at 2.24 and 2 at 2.25 Å), 7 Tm at 2.90 to 3.40 Å and 2 Ru at 3.03 Å", "B": "2 B at 1.75 and 1.85 Å (118° apart), 3 Ru (1 at 2.23, 1 at 2.24 and 1 at 2.25 Å) and 4 Tm at 2.58 to 2.92 Å"}, "lowest_mixture_of_other_formulas": [{"formula": "Tm2RuB6", "space_group": "Pbam", "share_of_atoms": 0.587, "formation_energy_eV_per_atom": -0.811, "structure_is_from": "the Materials Project"}, {"formula": "Tm2Ru5B4", "space_group": "Pbam", "share_of_atoms": 0.299, "formation_energy_eV_per_atom": -0.614, "structure_is_by_analogy": true}, {"formula": "Tm4Ru3", "space_group": "I-43m", "share_of_atoms": 0.114, "formation_energy_eV_per_atom": -0.496, "structure_is_by_analogy": true}], "energy_above_that_mixture_meV_per_atom": -9}, "notes_on_the_results": {"notes": ["The relaxed crystal is itself among the listed phases, one from the Materials Project, and the Materials Project or the COD lists a sample in its space group.", "No lower state came from starting with parallel or opposed spins."]}, "run_times": {"relaxation_and_ground_state": ["The learned potential PET-OMat, first guess at the structure, which DFT may not use (16 atoms): 10 s on 4 vCPUs (Intel Xeon).", "Our DFT code, r²SCAN single point, 3 runs (16 atoms): from 12 s (180 k-points, light settings) to 16 s (48 k-points, spin-polarised) on 4 vCPUs (AMD EPYC), summing to 41 s.", "Our DFT code, r²SCAN single point, 9 runs: from 8 s (16 atoms, 160 k-points, spin-polarised, light settings) to 21 s (32 atoms, 90 k-points, spin-polarised, light settings) on 16 vCPUs (AMD EPYC), summing to 2.0 min.", "Our DFT code, r²SCAN relaxation (16 atoms, 200 k-points, 6 steps): 13 s on 16 vCPUs (AMD EPYC).", "Our DFT code, r²SCAN single point with band energies (16 atoms, 240 k-points, bands at 210 k-points): 13 s on 16 vCPUs (AMD EPYC).", "Together these used 42 vCPU-minutes."]}}